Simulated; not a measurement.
{"title": "Selective deposition: Hf(NMe₂)₄ [tetrakis(dimethylamido)hafnium] on a layer of the inhibitor AcOH [acetic acid] on amorphous Al₂O₃ with 7.2 OH per nm²", "layer": {"each_molecule_binds_by": "AcOH + OH* → C₂H₃O₂* + H₂O", "molecules_in_the_full_cell": 6, "molecules_per_nm2": 5.4, "note": "The layer is taken as given here, whether or not it would form and last at a process's temperature."}, "notation": "A star marks what is bound to the surface, and an inhibitor's group is written as its formula in square brackets.", "series": [{"series": "Selective deposition: Hf(NMe₂)₄ [tetrakis(dimethylamido)hafnium] on a layer of AcOH [acetic acid] on each surface", "what_changes": "the surface"}, {"series": "Selective deposition: each precursor on a layer of AcOH [acetic acid] on amorphous Al₂O₃ with 7.2 OH per nm²", "what_changes": "the precursor"}, {"series": "Selective deposition: Hf(NMe₂)₄ [tetrakis(dimethylamido)hafnium] on a layer of each inhibitor on amorphous Al₂O₃ with 7.2 OH per nm²", "what_changes": "the inhibitor"}], "method": {"slab": "The slab was cut from a glass that the learned potential PET-MAD-S 1.6 quenched from the melt, and that r²SCAN+rVV10 relaxed to zero stress. Its lower part is held, and carries three split water molecules. That potential placed the water, and annealed the slab, and r²SCAN+rVV10 then chose among several forms. Learned potentials proposed the layer's packing. For this record DFT relaxed all but the 52 held atoms of the slab's 141 (Al₃₆C₁₂H₂₆O₆₇), in a periodic cell of 10.36 by 10.70 Å at 90° (1.11 nm²) that is 32.5 Å high. Those atoms and that height are the full layer's.", "dft": "Plane-wave PAW DFT, with a cutoff of 540 eV (around which the plane waves fade out), the Γ point alone, Gaussian smearing of 0.01 eV and a dipole correction. Each gas is one molecule in a box, at the same cutoff. Structures were converged on r²SCAN+rVV10's own forces, to 0.05 eV/Å, or at worst 0.1, unless a doubt says otherwise, by our optimiser, in which a learned potential only chooses the next point. Each energy is then a single point with a search for lower electronic states, magnetic ones included. The values in HSE06-D3(BJ), optB88-vdW, rev-vdW-DF2 and ωB97M-V are such single points on r²SCAN+rVV10's structures, and not those methods' own minima or saddles.", "search": "The structures were proposed by the potential PET-MAD (PET-MAD-S 1.6, learned from r²SCAN without spin), with D3(BJ) added. For binding, the whole precursor was dropped on the layer from up to 30 starts, and the lowest were briefly annealed with the layer. A reaction's own start counts as bound too, unless the potential's way in to it has a hump that would hinder it. A lower start behind such a hump is noted, or listed as a reaction if it binds by over 1.8 eV. Each search's energies count from the lowest, in DFT, of a few forms of the layer alone, among them any lower one that it had itself made. These reactions were searched, unless a note says otherwise: up to three sorts with the face itself, at the roomiest places that the layer leaves, and the likeliest of a few sorts of attack on the inhibitor. For each, the precursor was lowered into the layer from up to 30 starts, held with its bonds half made, and annealed. The lowest structures were climbed to saddles, or scanned along those bonds. Where the top was low, the precursor was also drawn back out by stages, to look for a higher point on its way in. DFT then converged the best path's top and its products, but didn't follow the path between them. A saddle has a negative curvature in DFT along the reacting bonds, and may have soft unstable motions besides. Where none was reached, the top is a structure that springs held, without the springs' energy, which can lie above or below the true saddle. Where the way in has a top too, the values are for the one whose free energy at 500 K is estimated to be higher, and each rate takes whichever is higher by its own method and temperature. A second learned potential also annealed some of the best structures, and its structure is used where DFT found that clearly lower. A lower pose or path, or another reaction altogether, may exist.", "warnings": "The optimiser's points go through the program's interface for dynamics, which can warn of a trajectory's energy whenever the search jumps to an unrelated structure. A real change of electronic state at a given structure shows against its single point, and is then listed as a doubt.", "states": "All of these are r²SCAN+rVV10's, unless a key names another method. An atom's number is its place in the cell, and a bonded neighbour is any atom within about 1.3 times the sum of the covalent radii, which at a saddle can be a mere contact. Energies count from the surface before the step, with any arriving gas far away. A slab's gap and edges are those of the whole thin slab at its k-points, surface states and underside included, so they aren't the material's own. The dipole is the whole cell's, and is positive where its positive end is on top. The room above a site is the mean distance to the inhibitors' nearest heavy atom from points 1.5, 3 and 4.5 Å above it, each counted up to 6 Å. Positions are those of the precursor and the atoms that hold it, with the vacuum along +z.", "rates": "Rates are by transition-state theory, from each named method's energies on r²SCAN+rVV10's structures, with a value for each temperature. The spread is the range of the methods' logarithms. rev-vdW-DF2 and optB88-vdW are close kin, so their agreement shows little. Gases are ideal, with their translation, rigid rotation, symmetry number and spin. Calculated vibrations are r²SCAN+rVV10's harmonic ones, of the whole molecule and of the surface's light atoms that it engages. A small imaginary one counts as real, and any under 50 cm⁻¹ is raised to that. Estimated vibrations come from a rule of ours, which turns a gas's rigid motions into soft vibrations and is fitted to calculated ones, so their prefactors are only typical ones. On 919 calculated states, most of them outside that fit, it misses the free energy's thermal part by 12% on average (about 13-fold in a rate at 280 °C), and by far more with bulky ligands, so it's shifted to match a like calculated state where there is one. For a bulky precursor that is bonded or reacting on an insulator's layer, that shift instead comes from fits of ours to how tightly its structure is held, made on about 4,000 calculated states. With each face left out in turn, they miss those states' thermal part by 5% on average (about threefold in a rate at 250 °C). They're less sure in the most crowded states, and at a top that is no saddle. Every site is taken to cover 0.2 nm², to match the calculated one, to ignore its neighbours and to trap each molecule that strikes it while it's empty. Desorption follows from that by detailed balance. “At once” marks a constant over kT/h, about 10¹³ s⁻¹, where this theory fails and no spread is given. A reaction's rate is how fast an unreacted site is converted for good, if that were its only reaction. A product can fall back until its by-product leaves, or until a further step uses it up, which is assumed to take a second. Only the time that a site spends unreacted is counted, so a rate can exceed that step's. The rate includes the wait for a molecule, so it can't exceed the collisions, and methods that all reach that limit may still differ on the barrier. Tunnelling, other conformers and a weakly bound molecule's free gliding are left out, so the spread isn't the whole error. These are single steps on an ideal face, and not rates of growth."}, "known_errors": ["This method's transition states missed our check against measurements: r²SCAN+rVV10 put 18 of 19, mostly of small molecules on silicon and metals, lower against the gas than experiments do, and was off by 0.38 eV on average (76% of their mean size, or 3.7 decades in a rate at 250 °C), and rev-vdW-DF2 by 0.30 eV (59%). A second check judged r²SCAN+rVV10's mean errors by pass marks that we fixed beforehand. Its measurements are mostly of small molecules, and its desorptions mostly of weakly bound ones, near 200 K. The 55 free-energy barriers to desorption from metals were 22% off, mostly too high, which passes, but is no better than guessing one value for all (rev-vdW-DF2 was 30% off, mostly too low, and misses). Without Au and Ag r²SCAN+rVV10's error is 32%, which would miss. The 31 on bare oxides and graphite were 18% off, which passes (rev-vdW-DF2 was 29% off, and misses). The 20 prefactors of desorption were 1.5 decades off, mostly too high, which only just passes, but is no better than guessing one value for all. The 16 free-energy barriers to a first reaction on metals were 26% off, mostly too low, which misses (rev-vdW-DF2 was 26% off, mostly too low, and misses). The 14 free-energy barriers to a layer's decomposition on metals were 51% off, mostly too high, which misses, and is no better than guessing one value for all (rev-vdW-DF2 was 50% off, and misses). The worst was four times too high, in a perfect layer that left its fragments no free site, and 3 more layers gave no value. The 10 chances that a precursor reacts at a collision were 4.2 decades off, too high in 8, which misses, and is no better than guessing one value for all (rev-vdW-DF2 was 4.0 decades off, too high in 8, and misses). About half of those references are our estimates from the dose that saturates a face, whereas the calculation is for its best site. The 12 chances that H₂ or CH₄ reacts at a collision with a metal were 1.6 decades off, too high in 12, which passes (rev-vdW-DF2 was 1.0 decades off, too high in 10, and passes). The 43 full layers' densities were 27% off, which misses. On metals the outcome was right for 42 of 43 molecules that react on heating, and 18 of 27 that leave whole, which misses. Another 5 of its slowest cases hadn't ended. No rate was checked for a precursor of Mo, Ru or Hf, on a native oxide, or for any precursor on a layer.", "The layer is one packing in a small periodic cell, on an ideal slab, and a missing molecule repeats in every cell. A real layer has a range of gaps, and boundaries and dirt, and can spread aside to make room. A co-reactant can also change it, as by hydrolysing a silane's remaining ligands. So these numbers don't say whether a real film grows. No barrier in a layer has been checked against a measurement.", "Forty cases on layers were searched again, from another seed and with twice the effort. In r²SCAN+rVV10, 76 bound states moved by 0.06 eV on average (5% of the binding), and three were lower by 0.2 to 0.9 eV. 126 reactions' tops moved by 0.15 eV (13% of their mean distance from the gas's level): 12 were lower by 0.2 to 1.3 eV, and 14 higher by 0.2 to 1.0. So the fastest rate at 250 °C moved over a hundredfold on 17 of 75 faces. Both searches share their potentials and their rules for sites, and can miss the same path.", "Outside the rates, energies are electronic ones, extrapolated to no smearing, with no zero-point, thermal or entropy terms and no spin–orbit coupling. They hold for this slab and coverage, and the slab's size wasn't varied for this case.", "These are calculated steps on ideal slabs, and no forecast of whether or where a film grows, even where the methods agree. A rule that we built on such steps called 22 of 50 published cases of selective deposition rightly (44%), where always saying “no selectivity” gets 25.", "The Al₂O₃ slab isn't in its lowest form. The values here count from the slab as it was prepared, unless they say otherwise."], "doubts": ["This is one patch of 1.1 nm² of one glass, whose sites differ from each other and from other patches'."], "on_the_full_layer": {"the_layer_alone": {"room_above_the_roomiest_site_Å": 2.9, "gap_eV": {"r²SCAN+rVV10": 4.63, "HSE06-D3(BJ)": 5.8}, "band_edges_from_the_vacuum_eV": {"r²SCAN+rVV10": {"highest_filled": -5.97, "lowest_empty": -1.34}, "HSE06-D3(BJ)": {"highest_filled": -6.79, "lowest_empty": -1.0}}, "dipole_e_Å": 0.28}, "binding": {"value": {"quantity": "adsorption energy of the whole precursor, which is negative where it binds", "eV": {"r²SCAN+rVV10": -1.01, "HSE06-D3(BJ)": -0.92, "optB88-vdW": -1.24, "rev-vdW-DF2": -0.82, "ωB97M-V": -1.14}, "agreement": "The slab's 5 methods with dispersion agree on the sign, and span 0.42 eV, or 42% of r²SCAN+rVV10's value."}, "held_by": "bonding of its Hf to an inhibitor's O", "shortest_distances_Å": {"its Hf to an inhibitor's O": 2.37}, "height_of_its_Hf_above_the_undisturbed_layer's_highest_heavy_atom_Å": 1.6, "bader_charge_of_the_bound_molecule_e": 0.02, "notes_on_the_results": {"doubts": ["The search met a form of the layer that lies 0.34 eV below the one that it was given, and its energies count from that."]}}, "reactions": [{"sort": "exchange of its NMe₂ with the face's O–H", "equation": "O–H* + Hf(NMe₂)₄ → O–Hf(NMe₂)₃* + HNMe₂", "outcome": "DFT converged a saddle, which in the learned potential leads from the whole precursor to the products.", "doubts": ["Some of these results are doubtful; see the notes after them."], "values": [{"quantity": "energy of the saddle, from the layer and the gas apart", "eV": {"r²SCAN+rVV10": 1.08, "HSE06-D3(BJ)": 1.31, "optB88-vdW": 0.88, "rev-vdW-DF2": 1.3, "ωB97M-V": 1.06}, "agreement": "The slab's 5 methods with dispersion agree on the sign, and span 0.43 eV, or 40% of r²SCAN+rVV10's value."}, {"quantity": "barrier, from the bound precursor to the saddle", "eV": {"r²SCAN+rVV10": 2.09, "HSE06-D3(BJ)": 2.22, "optB88-vdW": 2.12, "rev-vdW-DF2": 2.12, "ωB97M-V": 2.19}, "agreement": "The slab's 5 methods with dispersion span 0.13 eV, or 6% of r²SCAN+rVV10's value."}, {"quantity": "reaction energy with all the products on the surface, from the layer and the gas apart", "eV": {"r²SCAN+rVV10": 0.39, "HSE06-D3(BJ)": 0.73, "optB88-vdW": 0.3, "rev-vdW-DF2": 0.78, "ωB97M-V": 0.14}, "agreement": "The slab's 5 methods with dispersion agree on the sign, and span 0.64 eV, or 164% of r²SCAN+rVV10's value."}, {"quantity": "reaction energy with its last product in the gas, from the layer and the gas apart", "eV": {"r²SCAN+rVV10": 0.68, "HSE06-D3(BJ)": 0.82, "optB88-vdW": 0.56, "rev-vdW-DF2": 0.89, "ωB97M-V": 0.59}, "agreement": "The slab's 5 methods with dispersion agree on the sign, and span 0.33 eV, or 49% of r²SCAN+rVV10's value."}], "states": [{"state": "the reaction's top", "energy_eV": 1.08, "lengths_Å": {"H98–N153": 1.26, "Hf142–O71": 3.62, "O71–H98": 1.29, "Hf142–N153": 2.25}, "height_of_its_Hf_above_the_undisturbed_layer's_highest_heavy_atom_Å": 1.2, "other_changes_among_the_surface's_own_bonds": "O71–Al86 parted", "bonded_neighbours_Å": {"O71": "Al87 1.68", "H98": "N153 1.26", "Hf142": "N144 2.04, N171 2.04, N162 2.07, N153 2.25, O117 2.19", "N153": "H98 1.26, C154 1.47, C152 1.47, Hf142 2.25"}, "bader_charges_e": {"O71": -1.54, "H98": 0.55, "Hf142": 2.49, "N153": -1.21}, "gap_eV": {"r²SCAN+rVV10": 2.36, "HSE06-D3(BJ)": 3.17}, "dipole_e_Å": -0.4}, {"state": "the products on the surface", "energy_eV": 0.39, "lengths_Å": {"H98–N153": 1.02, "Hf142–O71": 2.1, "O71–H98": 2.83, "Hf142–N153": 2.5}, "height_of_its_Hf_above_the_undisturbed_layer's_highest_heavy_atom_Å": 0.5, "other_changes_among_the_surface's_own_bonds": "O71–Al86 parted", "bonded_neighbours_Å": {"O71": "Al87 1.71, Hf142 2.10", "H98": "N153 1.02", "Hf142": "N144 2.06, N162 2.09, N171 2.13, N153 2.50, O71 2.10, O117 2.27", "N153": "H98 1.02, C152 1.47, C154 1.47, Hf142 2.50"}, "bader_charges_e": {"O71": -1.54, "H98": 0.38, "Hf142": 2.55, "N153": -1.1}, "gap_eV": {"r²SCAN+rVV10": 1.74, "HSE06-D3(BJ)": 2.51}, "dipole_e_Å": -0.54}, {"state": "the surface without what leaves", "energy_eV": 0.68, "lengths_Å": {"Hf142–O71": 2.01}, "height_of_its_Hf_above_the_undisturbed_layer's_highest_heavy_atom_Å": 0.2, "other_changes_among_the_surface's_own_bonds": "O71–Al86 parted", "bonded_neighbours_Å": {"O71": "Al87 1.70, Hf142 2.01", "Hf142": "O71 2.01, O117 2.26, N162 2.04, N144 2.07, N171 2.09"}, "bader_charges_e": {"O71": -1.52, "Hf142": 2.53}, "gap_eV": {"r²SCAN+rVV10": 1.73, "HSE06-D3(BJ)": 2.53}, "dipole_e_Å": -0.55}], "positions_Å": {"the reaction's top": "O71 7.81 6.02 17.34; Al87 7.34 4.72 16.39; H98 8.19 6.08 18.58; O117 6.39 4.24 19.37; Hf142 6.35 6.02 20.65; C143 4.45 6.50 18.23; N144 4.63 6.49 19.66; C145 3.38 6.71 20.36; H146 3.80 5.69 17.88; H147 3.98 7.44 17.89; H148 5.42 6.42 17.72; H149 2.95 7.70 20.15; H150 3.53 6.65 21.45; H151 2.62 5.96 20.09; C152 9.31 7.02 20.42; N153 8.43 6.00 19.82; C154 9.16 4.72 19.91; H155 9.53 6.76 21.46; H156 10.26 7.07 19.89; H157 8.85 8.00 20.40; H158 8.73 4.00 19.23; H159 9.14 4.31 20.93; H160 10.21 4.86 19.64; C161 5.64 9.01 21.54; N162 6.40 7.79 21.73; C163 7.25 7.91 22.89; H164 5.01 8.94 20.65; H165 6.29 9.89 21.44; H166 4.98 9.21 22.40; H167 7.76 6.97 23.11; H168 8.02 8.69 22.76; H169 6.67 8.18 23.79; C170 5.28 5.28 23.48; N171 6.03 4.87 22.31; C172 6.41 3.48 22.42; H173 5.00 6.33 23.42; H174 4.35 4.69 23.59; H175 5.86 5.13 24.41; H176 7.01 3.29 23.32; H177 5.53 2.81 22.47; H178 7.01 3.17 21.56"}, "notes_on_the_results": {"doubts": ["The search met a form of the layer that lies 0.28 eV below the one that it was given, and its energies count from that.", "The search moved inhibitors by up to 2.7 Å across the face, and the energies include that. No barrier to those moves was calculated, so the layer may block more than this shows.", "The search drew one of the face's own O atoms 2.0 Å up in the products, and the energies include that. No barrier to that was calculated."]}}, {"sort": "an attack at the O that anchors the inhibitor, with a ligand going to the face's Al", "equation": "[C₂H₃O₂]* + Hf(NMe₂)₄ → NMe₂* + [C₂H₃O₂]Hf(NMe₂)₃*", "outcome": "Its products didn't keep their bonds as DFT relaxed them."}], "rates": {"celsius": [150, 250, 350], "gas_pressure_Pa": 10, "log10_collisions_with_a_site_per_second": [4.1, 4.1, 4.0], "the_whole_molecule": {"vibrations": "estimated", "entropy_of_adsorption_J_per_mol_K_at_250_C_and_1_bar": -248, "desorption": {"log10_prefactor_per_second_at_250_C": 20.8, "arrhenius_activation_energy_eV_at_250_C": {"r²SCAN+rVV10": 0.91, "optB88-vdW": 1.14, "HSE06-D3(BJ)": 0.83, "ωB97M-V": 1.04}, "log10_rate_constant_per_second": {"r²SCAN+rVV10": [9.9, 12.0, "at once"], "rev-vdW-DF2": [12.1, "at once", "at once"], "optB88-vdW": [7.2, 9.8, 11.5], "HSE06-D3(BJ)": [10.9, 12.9, "at once"], "ωB97M-V": [8.3, 10.7, 12.3], "spread": [4.9, null, null]}}, "log10_share_of_sites_taken_if_it_did_not_react": {"r²SCAN+rVV10": [-5.8, -7.9, -9.3], "rev-vdW-DF2": [-8.0, -9.7, -10.9], "optB88-vdW": [-3.0, -5.7, -7.5], "HSE06-D3(BJ)": [-6.8, -8.8, -10.1], "ωB97M-V": [-4.2, -6.7, -8.3], "spread": [5.0, 4.0, 3.4]}}, "reactions": [{"equation": "O–H* + Hf(NMe₂)₄ → O–Hf(NMe₂)₃* + HNMe₂", "vibrations": "estimated", "over_its_transition_state_from_the_bound_molecule": {"log10_prefactor_per_second_at_250_C": 11.6, "arrhenius_activation_energy_eV_at_250_C": {"r²SCAN+rVV10": 2.06, "rev-vdW-DF2": 2.09, "optB88-vdW": 2.08, "HSE06-D3(BJ)": 2.19, "ωB97M-V": 2.16}, "log10_rate_constant_per_second": {"r²SCAN+rVV10": [-12.8, -8.2, -5.0], "rev-vdW-DF2": [-13.2, -8.5, -5.2], "optB88-vdW": [-13.2, -8.4, -5.2], "HSE06-D3(BJ)": [-14.4, -9.5, -6.1], "ωB97M-V": [-14.1, -9.2, -5.8], "spread": [1.6, 1.3, 1.1]}}, "log10_reverse_rate_constant_per_second": {"r²SCAN+rVV10": [8.0, 9.3, 10.3], "rev-vdW-DF2": [9.9, 10.9, 11.6], "optB88-vdW": [9.2, 10.3, 11.1], "HSE06-D3(BJ)": [9.4, 10.4, 11.2], "ωB97M-V": [5.3, 7.2, 8.4], "spread": [4.6, 3.7, 3.2]}, "desorption_of_its_by_product": "at once", "log10_chance_that_a_colliding_molecule_reacts_before_it_leaves": {"r²SCAN+rVV10": [-22.7, -20.2, -18.4], "rev-vdW-DF2": [-25.3, -22.3, -20.1], "optB88-vdW": [-20.3, -18.2, -16.8], "HSE06-D3(BJ)": [-25.4, -22.3, -20.2], "ωB97M-V": [-22.4, -19.9, -18.2], "spread": [5.1, 4.1, 3.4]}, "log10_rate_per_site_per_second": {"r²SCAN+rVV10": [-18.6, -16.1, -14.3], "rev-vdW-DF2": [-21.2, -18.2, -16.1], "optB88-vdW": [-16.2, -14.1, -12.7], "HSE06-D3(BJ)": [-21.3, -18.2, -16.1], "ωB97M-V": [-18.3, -15.8, -14.1], "spread": [5.1, 4.1, 3.4]}}]}}, "on_the_layer_with_one_molecule_missing": {"the_layer_alone": {"room_above_the_roomiest_site_Å": 3.0, "gap_eV": {"r²SCAN+rVV10": 4.68, "HSE06-D3(BJ)": 5.75}, "band_edges_from_the_vacuum_eV": {"r²SCAN+rVV10": {"highest_filled": -5.97, "lowest_empty": -1.29}, "HSE06-D3(BJ)": {"highest_filled": -6.79, "lowest_empty": -1.04}}, "dipole_e_Å": 0.28}, "binding": {"value": {"quantity": "adsorption energy of the whole precursor, which is negative where it binds", "eV": {"r²SCAN+rVV10": -1.06, "HSE06-D3(BJ)": -1.01, "optB88-vdW": -1.21, "rev-vdW-DF2": -0.88, "ωB97M-V": -1.1}, "agreement": "The slab's 5 methods with dispersion agree on the sign, and span 0.33 eV, or 31% of r²SCAN+rVV10's value."}, "held_by": "bonding of its Hf to an inhibitor's O", "shortest_distances_Å": {"its Hf to an inhibitor's O": 2.37}, "height_of_its_Hf_above_the_undisturbed_layer's_highest_heavy_atom_Å": 1.6, "bader_charge_of_the_bound_molecule_e": 0.05, "notes_on_the_results": {"doubts": ["The search met a form of the layer that lies 0.39 eV below the one that it was given, and its energies count from that."]}}, "reactions": [{"sort": "exchange of its NMe₂ with the face's O–H", "equation": "O–H* + Hf(NMe₂)₄ → O–Hf(NMe₂)₃* + HNMe₂"}, {"sort": "an attack at the O that anchors the inhibitor, with a ligand going to the face's Al", "equation": "[C₂H₃O₂]* + Hf(NMe₂)₄ → NMe₂* + [C₂H₃O₂]Hf(NMe₂)₃*"}], "rates": {"celsius": [150, 250, 350], "gas_pressure_Pa": 10, "log10_collisions_with_a_site_per_second": [4.1, 4.1, 4.0], "the_whole_molecule": {"vibrations": "estimated", "entropy_of_adsorption_J_per_mol_K_at_250_C_and_1_bar": -253, "desorption": {"log10_prefactor_per_second_at_250_C": 21.1, "arrhenius_activation_energy_eV_at_250_C": {"r²SCAN+rVV10": 0.96, "optB88-vdW": 1.11, "HSE06-D3(BJ)": 0.91, "ωB97M-V": 1.0}, "log10_rate_constant_per_second": {"r²SCAN+rVV10": [9.6, 11.8, "at once"], "rev-vdW-DF2": [11.7, "at once", "at once"], "optB88-vdW": [7.9, 10.4, 12.1], "HSE06-D3(BJ)": [10.2, 12.3, "at once"], "ωB97M-V": [9.1, 11.4, 13.0], "spread": [3.8, null, null]}}, "log10_share_of_sites_taken_if_it_did_not_react": {"r²SCAN+rVV10": [-5.5, -7.7, -9.2], "rev-vdW-DF2": [-7.6, -9.5, -10.7], "optB88-vdW": [-3.7, -6.3, -8.1], "HSE06-D3(BJ)": [-6.1, -8.2, -9.7], "ωB97M-V": [-5.0, -7.4, -8.9], "spread": [3.9, 3.2, 2.6]}}, "reactions": [{"equation": "O–H* + Hf(NMe₂)₄ → O–Hf(NMe₂)₃* + HNMe₂"}, {"equation": "[C₂H₃O₂]* + Hf(NMe₂)₄ → NMe₂* + [C₂H₃O₂]Hf(NMe₂)₃*, where the inhibitor's group is in square brackets", "note": "By r²SCAN+rVV10 at 350 °C its product mostly falls back, so its rate rests on the assumed further step, and would be higher if that is quicker.", "vibrations": "calculated and estimated", "over_its_transition_state_from_the_bound_molecule": {"log10_prefactor_per_second_at_250_C": 11.3, "arrhenius_activation_energy_eV_at_250_C": {"r²SCAN+rVV10": 1.78, "rev-vdW-DF2": 1.85, "optB88-vdW": 1.69, "HSE06-D3(BJ)": 1.89, "ωB97M-V": 1.59}, "log10_rate_constant_per_second": {"r²SCAN+rVV10": [-9.9, -5.8, -3.1], "rev-vdW-DF2": [-10.7, -6.5, -3.6], "optB88-vdW": [-8.9, -5.0, -2.4], "HSE06-D3(BJ)": [-11.2, -6.9, -4.0], "ωB97M-V": [-7.7, -4.0, -1.6], "spread": [3.5, 2.9, 2.4]}}, "log10_reverse_rate_constant_per_second": {"r²SCAN+rVV10": [-5.9, -2.2, 0.4], "rev-vdW-DF2": [-6.2, -2.4, 0.2], "optB88-vdW": [-5.9, -2.2, 0.4], "HSE06-D3(BJ)": [-5.6, -1.9, 0.6], "ωB97M-V": [-5.9, -2.2, 0.4], "spread": [0.6, 0.5, 0.4]}, "log10_rate_of_first_reaching_its_product_per_site_per_second": {"r²SCAN+rVV10": [-15.3, -13.5, -12.3], "rev-vdW-DF2": [-18.3, -16.0, -14.3], "optB88-vdW": [-12.6, -11.4, -10.5], "HSE06-D3(BJ)": [-17.3, -15.1, -13.6], "ωB97M-V": [-12.7, -11.4, -10.5], "spread": [5.7, 4.6, 3.8]}, "log10_rate_per_site_per_second_if_it_were_the_only_reaction": {"r²SCAN+rVV10": [-15.3, -13.5, -12.8], "rev-vdW-DF2": [-18.3, -16.0, -14.7], "optB88-vdW": [-12.6, -11.4, -11.0], "HSE06-D3(BJ)": [-17.3, -15.1, -14.3], "ωB97M-V": [-12.7, -11.4, -11.0], "spread": [5.7, 4.6, 3.7]}}]}}, "run_times": ["annealing of the layer with the learned potential PET-MAD and D3(BJ), 2 runs (136 to 141 atoms): 583 to 832 s each on 16 vCPUs (AMD EPYC, Intel Xeon).", "search for the precursor's poses on the layer with the learned potential PET-MAD and D3(BJ), 2 runs (173 to 178 atoms): 777 to 1,044 s each on 16 vCPUs (Intel Xeon).", "search for the precursor's reaction in the layer with the learned potential PET-MAD and D3(BJ), 4 runs (173 to 178 atoms): 3,208 to 5,074 s each on 16 vCPUs (AMD EPYC, Intel Xeon).", "r²SCAN+rVV10 relaxation of a molecule in the DFT code, with the learned potential PET-MAD choosing the steps (37 atoms): 101 s on 16 vCPUs (AMD EPYC).", "r²SCAN+rVV10 single point of a molecule in the DFT code, with a search for lower electronic states (37 atoms): 54 s on 16 vCPUs (AMD EPYC).", "r²SCAN+rVV10 relaxation, with the learned potential PET-MAD choosing the steps, 24 runs (136 to 178 atoms): 24 to 257 s each on 16 vCPUs (AMD EPYC, Intel Xeon).", "anneals by molecular dynamics, and relaxations with a learned potential, and not DFT, 8 runs (173 to 178 atoms): 49 to 209 s each on one shared H100.", "r²SCAN+rVV10 single point, with a search for lower electronic states, 16 runs (136 to 178 atoms): 56 to 158 s each on 16 vCPUs (AMD EPYC, Intel Xeon).", "r²SCAN+rVV10 search for a saddle in the DFT code, with the learned potential PET-MAD choosing the steps, 4 runs (173 to 178 atoms): 150 to 526 s each on 16 vCPUs (AMD EPYC, Intel Xeon).", "r²SCAN+rVV10 relaxation of a molecule in the DFT code, with the learned potential PET-MAD choosing the steps (10 atoms): 20 s on 8 vCPUs (AMD EPYC).", "r²SCAN+rVV10 single point of a molecule in the DFT code, with a search for lower electronic states (10 atoms): 21 s on 8 vCPUs (AMD EPYC).", "r²SCAN+rVV10 held relaxation, with the learned potential PET-MAD choosing the steps (178 atoms): 96 s on 16 vCPUs (AMD EPYC).", "rev-vdW-DF2 single point, with a search for lower electronic states, 5 runs (136 to 173 atoms): 33 to 59 s each on 16 vCPUs (AMD EPYC).", "optB88-vdW single point, with a search for lower electronic states, 5 runs (136 to 173 atoms): 47 to 60 s each on 16 vCPUs (AMD EPYC, Intel Xeon).", "HSE06-D3(BJ) single point, with a search for lower electronic states, 2 runs (141 atoms): 14 to 15 s each on one H200.", "ωB97M-V single point, with a search for lower electronic states, 3 runs (136 to 141 atoms): 25 to 32 s each on one H200.", "rev-vdW-DF2 single point of a molecule in the DFT code, with a search for lower electronic states (37 atoms): 31 s on 16 vCPUs (AMD EPYC).", "optB88-vdW single point of a molecule in the DFT code, with a search for lower electronic states (37 atoms): 23 s on 16 vCPUs (AMD EPYC).", "HSE06-D3(BJ) single point of a molecule in the DFT code, with a search for lower electronic states (37 atoms): 22 s on one H200.", "ωB97M-V single point of a molecule in the DFT code, with a search for lower electronic states (37 atoms): 55 s on one H200.", "rev-vdW-DF2 single point of a molecule in the DFT code, with a search for lower electronic states (10 atoms): 14 s on 8 vCPUs (AMD EPYC).", "optB88-vdW single point of a molecule in the DFT code, with a search for lower electronic states (10 atoms): 15 s on 8 vCPUs (AMD EPYC).", "HSE06-D3(BJ) single point of a molecule in the DFT code, with a search for lower electronic states (10 atoms): 18 s on 8 vCPUs (AMD EPYC).", "ωB97M-V single point of a molecule in the DFT code, with a search for lower electronic states (10 atoms): 42 s on 8 vCPUs (AMD EPYC).", "rev-vdW-DF2 single points on 6 structures in the DFT code, with a search for lower electronic states (178 atoms): 389 s on 16 vCPUs (AMD EPYC).", "optB88-vdW single points on 6 structures in the DFT code, with a search for lower electronic states (178 atoms): 418 s on 16 vCPUs (AMD EPYC).", "HSE06-D3(BJ) single points on 6 structures in the DFT code, with a search for lower electronic states (178 atoms): 84 s on one H100.", "ωB97M-V single points on 6 structures in the DFT code, with a search for lower electronic states (178 atoms): 178 s on one H200.", "HSE06-D3(BJ) single point, with a search for lower electronic states (136 atoms): 15 s on one H100.", "rev-vdW-DF2 single points on 5 structures in the DFT code, with a search for lower electronic states (173 atoms): 342 s on 16 vCPUs (AMD EPYC).", "optB88-vdW single points on 5 structures in the DFT code, with a search for lower electronic states (173 atoms): 349 s on 16 vCPUs (AMD EPYC).", "HSE06-D3(BJ) single points on 5 structures in the DFT code, with a search for lower electronic states (173 atoms): 66 s on one H200.", "ωB97M-V single points on 5 structures in the DFT code, with a search for lower electronic states (173 atoms): 153 s on one H200.", "r²SCAN+rVV10 force constants by finite differences in the DFT code, 5 runs (37 to 173 atoms): 332 to 1,843 s each on 16 vCPUs (AMD EPYC, Intel Xeon).", "HSE06-D3(BJ) single point, with a search for lower electronic states, 2 runs (136 to 173 atoms): 200 to 242 s each on 16 vCPUs (AMD EPYC).", "ωB97M-V single point, with a search for lower electronic states, 2 runs (136 to 173 atoms): 987 to 1,231 s each on 16 vCPUs (Intel Xeon)."]}